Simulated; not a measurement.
{"formula": "Ni9PdAl2", "space_group": "P4/mmm", "property": "orbital make-up of the electronic states", "method": {"name": "r²SCAN, with Löwdin's projections of the states", "program": "our DFT code", "known_error": "In our tests on 61 crystals, our DFT code and VASP agreed within 0.05 eV on a centre and 1 point on a share nine times in ten, but another choice of orbitals often changes a share by 10 to 60% of itself, and typically moves a centre by 0.1 eV, or by 0.3 for an early metal's d and 0.7 for a metal's p."}, "notes": ["Our DFT code projects the states on free atoms' orbitals, made orthogonal by Löwdin's method, and our own script averages over energy, so counts and shares are approximate.", "A shell's centre is the mean energy of the middle 80% of its filled states, over all its element's atoms, and its marks are the means around their 10% and 90% points. Its count includes its share of the bonds, so a formally empty shell has one too.", "Energies are from the Fermi level, and states are counted down to −12 eV, or −17 for Al 3p. A shell may have gaps between its marks, so its centre is a mean and needn't be a level. Weight in a distant band can pull a mark far out, and the centre too.", "Densities of states are of both spins, and are converged to about 5%, except beside narrow peaks and in dips. Those at the Fermi level are averaged over about 0.1 eV, so beside a steep edge they take in its tail.", "The rest of the states lies in shells that aren't named, such as most elements' outer s, or in no orbital, as between the atoms. Most metals' empty p shells aren't projected on, so their neighbours' counts and shares take in part of that weight.", "The remaining notes are on the crystal's structure and ground state.", "r²SCAN can give a metal moments that are too large, or that the real one lacks, and can choose the wrong order."], "structure": {"cell": {"a": 3.559, "c": 10.64}, "sites": [["Ni", "1a", 0, 0, 0], ["Ni", "2e", 0, 0.5, 0.5], ["Ni", "2g", 0, 0, 0.3357], ["Ni", "4i", 0, 0.5, 0.1727], ["Pd", "1c", 0.5, 0.5, 0], ["Al", "2h", 0.5, 0.5, 0.3363]], "relaxed_in": "r²SCAN", "starting_structure": "a calculated one from the Materials Project"}, "values": {"filled_shells": {"Ni 3d": {"electrons_per_atom": 8.8, "centre_eV": -2.09, "lower_mark_eV": -4.0, "upper_mark_eV": -0.7}, "Pd 4d": {"electrons_per_atom": 9.3, "centre_eV": -3.67, "lower_mark_eV": -5.3, "upper_mark_eV": -0.9}, "Al 3p": {"electrons_per_atom": 2.5, "centre_eV": -4.38, "lower_mark_eV": -7.4, "upper_mark_eV": -1.7}}, "states_at_the_fermi_level_per_eV_per_atom": 0.74, "mean_states_per_eV_per_atom_in_ranges_from_the_fermi_level": {"−1.5 to 0 eV": 1.78, "−0.3 to 0 eV": 0.85, "0 to 0.3 eV": 0.9, "0 to 1.5 eV": 0.51}, "shares_at_the_fermi_level_percent": {"Ni 3d": 79, "Pd 4d": 7, "Al 3p": 4, "the rest": 10}, "states_at_the_fermi_level_per_eV_per_atom_of_its_element": {"Ni 3d": 0.78, "Pd 4d": 0.64, "Al 3p": 0.16}}, "ground_state": {"method": "r²SCAN", "program": "our DFT code", "energy_above_hull_meV_per_atom": 64, "magnetic_order": "ferromagnetic"}, "notes_on_the_results": {"notes": ["Within 1.5 eV of the Fermi level the density of states, per eV and atom and averaged over about 0.1 eV, is highest (2.68) at −0.85 eV. Within 1.5 eV of the Fermi level it is lowest (0.30) at +0.95 eV."]}, "run_times": {"this_property": ["Our DFT code, r²SCAN single point with density of states (12 atoms, 400 k-points, 2,268-point k-mesh for the density of states, spin-polarised): 54 s on 16 vCPUs (AMD EPYC)."]}}